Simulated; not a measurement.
{"series": "Wet etching by water, with 3 further water molecules: Si(OH)₃ bound to N", "what_changes": "the group that leaves", "about": "These values are gathered from the members' own records, and the series may have further members that aren't given here. A pair of members is compared in the methods that have both. The methods disagree on it if two put it in opposite orders, each by more than any stated margin, and it's otherwise too close to tell if one is within that margin. Signs are counted likewise. A percentage is null where the mean size is within the margin. Agreement between methods doesn't show that they're right.", "quantities": [{"quantity": "the free-energy barrier at 25 °C, in kJ/mol, as the largest rise from the separate reactants, their complex or an intermediate", "methods_and_checks": ["Each cluster is a free molecule, whose name gives the bond that breaks after a dash, or as atoms 1 and 2 of its SMILES, and one step's rate isn't a film's etch rate. The functionals' values are def2-TZVPD single points by PySCF 2.15.1, in SMD water unless another continuum is named, on B3LYP-D4's structures, which a learned potential proposed, and with B3LYP-D4's vibrations. Any CCSD(T) is Psi4 1.11's DLPNO, with MP2's correction to the basis limit and ωB97M-V's solvation. The separate reactants are the cluster alone, and the etchant with its waters, each at 1 mol/L but for water, which is pure. Every method's barrier is along the path whose top is the lowest found by ωB97M-V, though it may start from a minimum beside that path, and every method's highest free energy is on that same path, which needn't be the lowest by the other methods. These calculations missed their check against measurements. ωB97M-V's barriers are 13 kJ/mol (17%) off on average for molecules in water, and order 49 of 53 clearly different pairs rightly, but its differences are about as far off as the measured ones are large. Against films' etch rates it's 27 kJ/mol (30%) off for Si, Ge and their compounds, and 44 (54%) too low for metals' oxides. It orders only 24 of 35 clear pairs of films rightly, and wrongly makes nitride faster than silica in dilute HF, and Ge slower than Si in H₂O₂."], "members": [{"member": "Si(OH)₃–NH₂", "note": "Associative.", "ωB97M-V": 53.9, "PBE0-D3(BJ)": 47.2, "r²SCAN-D4": 35.9, "LC-ωPBE-D3(BJ)": 52.7, "CCSD(T)": 62.3, "ωB97M-V in C-PCM": 53.3}, {"member": "Si(OH)₃–NHSiH₃", "note": "Associative.", "ωB97M-V": 88.9, "PBE0-D3(BJ)": 83.7, "r²SCAN-D4": 73.3, "LC-ωPBE-D3(BJ)": 87.9, "CCSD(T)": 98.4, "ωB97M-V in C-PCM": 88.2}, {"member": "Si(OH)₃–N(SiH₃)₂", "note": "Associative.", "ωB97M-V": 102.1, "PBE0-D3(BJ)": 94.8, "r²SCAN-D4": 87.9, "LC-ωPBE-D3(BJ)": 98.0, "CCSD(T)": 115.0, "ωB97M-V in C-PCM": 107.3}, {"member": "Si(OH)₃–NHSi(NH₂)₃", "note": "Associative.", "ωB97M-V": 79.1, "PBE0-D3(BJ)": 74.8, "r²SCAN-D4": 65.4, "LC-ωPBE-D3(BJ)": 71.6, "ωB97M-V in C-PCM": 84.2}, {"member": "Si(OH)₃–NHSi(OH)₃", "note": "Associative.", "ωB97M-V": 74.2, "PBE0-D3(BJ)": 63.9, "r²SCAN-D4": 55.4, "LC-ωPBE-D3(BJ)": 69.8, "ωB97M-V in C-PCM": 82.6}, {"member": "Si(OH)₃–NHSiF₃", "note": "Associative.", "ωB97M-V": 86.7, "PBE0-D3(BJ)": 80.2, "r²SCAN-D4": 70.1, "LC-ωPBE-D3(BJ)": 85.3, "ωB97M-V in C-PCM": 94.4}, {"member": "Si(OH)₃–NHSi(CH₃)₃", "note": "Associative.", "ωB97M-V": 82.2, "PBE0-D3(BJ)": 77.2, "r²SCAN-D4": 68.0, "LC-ωPBE-D3(BJ)": 81.5, "ωB97M-V in C-PCM": 81.0}, {"member": "Si(OH)₃–NHCH₃", "note": "Associative.", "ωB97M-V": 51.7, "PBE0-D3(BJ)": 46.6, "r²SCAN-D4": 36.4, "LC-ωPBE-D3(BJ)": 49.1, "CCSD(T)": 58.4, "ωB97M-V in C-PCM": 52.4}, {"member": "Si(OH)₃–N(CH₃)₂", "note": "Associative.", "ωB97M-V": 49.0, "PBE0-D3(BJ)": 51.9, "r²SCAN-D4": 46.5, "LC-ωPBE-D3(BJ)": 50.5, "ωB97M-V in C-PCM": 45.4}, {"member": "Si(OH)₃–N(CH₃)SiH₃", "note": "Associative.", "ωB97M-V": 80.6, "PBE0-D3(BJ)": 79.4, "r²SCAN-D4": 69.9, "LC-ωPBE-D3(BJ)": 81.3, "ωB97M-V in C-PCM": 90.4}, {"member": "Si(OH)₃–NHBH₂", "note": "Associative.", "ωB97M-V": 111.9, "PBE0-D3(BJ)": 104.0, "r²SCAN-D4": 95.2, "LC-ωPBE-D3(BJ)": 109.4, "CCSD(T)": 118.5, "ωB97M-V in C-PCM": 118.1}], "agreement": {"margin": 4.0, "all methods": {"on_each_member's_sign": {"agree": 11, "disagree": 0}, "on_each_pair's_order": {"agree": 41, "disagree": 2, "too_close_to_tell": 12}}, "PBE0-D3(BJ) against ωB97M-V": {"on_each_member's_sign": {"agree": 11, "disagree": 0}, "on_each_pair's_order": {"agree": 46, "disagree": 1, "too_close_to_tell": 8}, "mean_difference": -5.15, "mean_absolute_difference_as_percent_of_the_mean_size": 7.3, "mean_absolute_difference_in_changes_between_members_as_percent_of_their_mean_size": 16.4}, "r²SCAN-D4 against ωB97M-V": {"on_each_member's_sign": {"agree": 11, "disagree": 0}, "on_each_pair's_order": {"agree": 45, "disagree": 1, "too_close_to_tell": 9}, "mean_difference": -14.2, "mean_absolute_difference_as_percent_of_the_mean_size": 18.2, "mean_absolute_difference_in_changes_between_members_as_percent_of_their_mean_size": 19.4}, "LC-ωPBE-D3(BJ) against ωB97M-V": {"on_each_member's_sign": {"agree": 11, "disagree": 0}, "on_each_pair's_order": {"agree": 45, "disagree": 0, "too_close_to_tell": 10}, "mean_difference": -2.11, "mean_absolute_difference_as_percent_of_the_mean_size": 3.2, "mean_absolute_difference_in_changes_between_members_as_percent_of_their_mean_size": 12.3}, "ωB97M-V in C-PCM against ωB97M-V": {"on_each_member's_sign": {"agree": 11, "disagree": 0}, "on_each_pair's_order": {"agree": 44, "disagree": 0, "too_close_to_tell": 11}, "mean_difference": 3.36, "mean_absolute_difference_as_percent_of_the_mean_size": 5.7, "mean_absolute_difference_in_changes_between_members_as_percent_of_their_mean_size": 22.9}, "CCSD(T) against ωB97M-V": {"on_each_member's_sign": {"agree": 5, "disagree": 0}, "on_each_pair's_order": {"agree": 8, "disagree": 0, "too_close_to_tell": 2}, "mean_difference": 8.82, "mean_absolute_difference_as_percent_of_the_mean_size": 10.8, "mean_absolute_difference_in_changes_between_members_as_percent_of_their_mean_size": 9.1}}}, {"quantity": "the path's highest free energy above the separate reactants at 25 °C, in kJ/mol", "methods_and_checks": ["Each cluster is a free molecule, whose name gives the bond that breaks after a dash, or as atoms 1 and 2 of its SMILES, and one step's rate isn't a film's etch rate. The functionals' values are def2-TZVPD single points by PySCF 2.15.1, in SMD water unless another continuum is named, on B3LYP-D4's structures, which a learned potential proposed, and with B3LYP-D4's vibrations. Any CCSD(T) is Psi4 1.11's DLPNO, with MP2's correction to the basis limit and ωB97M-V's solvation. The separate reactants are the cluster alone, and the etchant with its waters, each at 1 mol/L but for water, which is pure. Every method's barrier is along the path whose top is the lowest found by ωB97M-V, though it may start from a minimum beside that path, and every method's highest free energy is on that same path, which needn't be the lowest by the other methods. These calculations missed their check against measurements. ωB97M-V's barriers are 13 kJ/mol (17%) off on average for molecules in water, and order 49 of 53 clearly different pairs rightly, but its differences are about as far off as the measured ones are large. Against films' etch rates it's 27 kJ/mol (30%) off for Si, Ge and their compounds, and 44 (54%) too low for metals' oxides. It orders only 24 of 35 clear pairs of films rightly, and wrongly makes nitride faster than silica in dilute HF, and Ge slower than Si in H₂O₂."], "members": [{"member": "Si(OH)₃–NH₂", "ωB97M-V": 53.9, "PBE0-D3(BJ)": 47.2, "r²SCAN-D4": 35.9, "LC-ωPBE-D3(BJ)": 52.7, "CCSD(T)": 62.3, "ωB97M-V in C-PCM": 53.3}, {"member": "Si(OH)₃–NHSiH₃", "ωB97M-V": 88.9, "PBE0-D3(BJ)": 83.7, "r²SCAN-D4": 73.3, "LC-ωPBE-D3(BJ)": 87.9, "CCSD(T)": 98.4, "ωB97M-V in C-PCM": 88.2}, {"member": "Si(OH)₃–N(SiH₃)₂", "ωB97M-V": 102.1, "PBE0-D3(BJ)": 94.8, "r²SCAN-D4": 87.9, "LC-ωPBE-D3(BJ)": 98.0, "CCSD(T)": 115.0, "ωB97M-V in C-PCM": 107.3}, {"member": "Si(OH)₃–NHSi(NH₂)₃", "ωB97M-V": 79.1, "PBE0-D3(BJ)": 70.8, "r²SCAN-D4": 62.2, "LC-ωPBE-D3(BJ)": 71.6, "ωB97M-V in C-PCM": 84.2}, {"member": "Si(OH)₃–NHSi(OH)₃", "ωB97M-V": 74.2, "PBE0-D3(BJ)": 63.9, "r²SCAN-D4": 53.6, "LC-ωPBE-D3(BJ)": 69.8, "ωB97M-V in C-PCM": 82.6}, {"member": "Si(OH)₃–NHSiF₃", "ωB97M-V": 86.7, "PBE0-D3(BJ)": 80.2, "r²SCAN-D4": 70.1, "LC-ωPBE-D3(BJ)": 85.3, "ωB97M-V in C-PCM": 94.4}, {"member": "Si(OH)₃–NHSi(CH₃)₃", "ωB97M-V": 82.2, "PBE0-D3(BJ)": 77.2, "r²SCAN-D4": 68.0, "LC-ωPBE-D3(BJ)": 81.5, "ωB97M-V in C-PCM": 81.0}, {"member": "Si(OH)₃–NHCH₃", "ωB97M-V": 51.7, "PBE0-D3(BJ)": 46.6, "r²SCAN-D4": 32.7, "LC-ωPBE-D3(BJ)": 49.1, "CCSD(T)": 58.4, "ωB97M-V in C-PCM": 52.4}, {"member": "Si(OH)₃–N(CH₃)₂", "ωB97M-V": 49.0, "PBE0-D3(BJ)": 47.3, "r²SCAN-D4": 34.4, "LC-ωPBE-D3(BJ)": 50.1, "ωB97M-V in C-PCM": 45.4}, {"member": "Si(OH)₃–N(CH₃)SiH₃", "ωB97M-V": 80.6, "PBE0-D3(BJ)": 79.4, "r²SCAN-D4": 69.9, "LC-ωPBE-D3(BJ)": 81.3, "ωB97M-V in C-PCM": 90.4}, {"member": "Si(OH)₃–NHBH₂", "ωB97M-V": 111.9, "PBE0-D3(BJ)": 104.0, "r²SCAN-D4": 95.2, "LC-ωPBE-D3(BJ)": 109.4, "CCSD(T)": 118.5, "ωB97M-V in C-PCM": 118.1}], "agreement": {"margin": 4.0, "all methods": {"on_each_member's_sign": {"agree": 11, "disagree": 0}, "on_each_pair's_order": {"agree": 41, "disagree": 0, "too_close_to_tell": 14}}, "PBE0-D3(BJ) against ωB97M-V": {"on_each_member's_sign": {"agree": 11, "disagree": 0}, "on_each_pair's_order": {"agree": 46, "disagree": 0, "too_close_to_tell": 9}, "mean_difference": -5.93, "mean_absolute_difference_as_percent_of_the_mean_size": 7.6, "mean_absolute_difference_in_changes_between_members_as_percent_of_their_mean_size": 13.3}, "r²SCAN-D4 against ωB97M-V": {"on_each_member's_sign": {"agree": 11, "disagree": 0}, "on_each_pair's_order": {"agree": 45, "disagree": 0, "too_close_to_tell": 10}, "mean_difference": -16.1, "mean_absolute_difference_as_percent_of_the_mean_size": 20.6, "mean_absolute_difference_in_changes_between_members_as_percent_of_their_mean_size": 13.2}, "LC-ωPBE-D3(BJ) against ωB97M-V": {"on_each_member's_sign": {"agree": 11, "disagree": 0}, "on_each_pair's_order": {"agree": 45, "disagree": 0, "too_close_to_tell": 10}, "mean_difference": -2.15, "mean_absolute_difference_as_percent_of_the_mean_size": 3.2, "mean_absolute_difference_in_changes_between_members_as_percent_of_their_mean_size": 12.0}, "ωB97M-V in C-PCM against ωB97M-V": {"on_each_member's_sign": {"agree": 11, "disagree": 0}, "on_each_pair's_order": {"agree": 44, "disagree": 0, "too_close_to_tell": 11}, "mean_difference": 3.36, "mean_absolute_difference_as_percent_of_the_mean_size": 5.7, "mean_absolute_difference_in_changes_between_members_as_percent_of_their_mean_size": 22.9}, "CCSD(T) against ωB97M-V": {"on_each_member's_sign": {"agree": 5, "disagree": 0}, "on_each_pair's_order": {"agree": 8, "disagree": 0, "too_close_to_tell": 2}, "mean_difference": 8.82, "mean_absolute_difference_as_percent_of_the_mean_size": 10.8, "mean_absolute_difference_in_changes_between_members_as_percent_of_their_mean_size": 9.1}}}, {"quantity": "the free energy of the whole reaction with the neutral reagent, between separate molecules with no explicit water at 25 °C, in kJ/mol", "methods_and_checks": ["Each cluster is a free molecule, whose name gives the bond that breaks after a dash, or as atoms 1 and 2 of its SMILES, and one step's rate isn't a film's etch rate. The functionals' values are def2-TZVPD single points by PySCF 2.15.1, in SMD water unless another continuum is named, on B3LYP-D4's structures, which a learned potential proposed, and with B3LYP-D4's vibrations. Any CCSD(T) is Psi4 1.11's DLPNO, with MP2's correction to the basis limit and ωB97M-V's solvation. The separate reactants are the cluster alone, and the etchant with its waters, each at 1 mol/L but for water, which is pure.", "Against eight measured equilibria, ωB97M-V's net reactions are 28 kJ/mol (109%) too favourable for the four in which HF replaces a borate's OH, and 6 (47%) off on average for the rest."], "members": [{"member": "Si(OH)₃–NH₂", "ωB97M-V": -44.4, "PBE0-D3(BJ)": -42.2, "r²SCAN-D4": -47.3, "LC-ωPBE-D3(BJ)": -41.1, "CCSD(T)": -44.9, "ωB97M-V in C-PCM": -50.0}, {"member": "Si(OH)₃–NHSiH₃", "ωB97M-V": -37.4, "PBE0-D3(BJ)": -35.2, "r²SCAN-D4": -40.4, "LC-ωPBE-D3(BJ)": -33.6, "CCSD(T)": -36.3, "ωB97M-V in C-PCM": -41.5}, {"member": "Si(OH)₃–N(SiH₃)₂", "ωB97M-V": -39.7, "PBE0-D3(BJ)": -37.3, "r²SCAN-D4": -43.1, "LC-ωPBE-D3(BJ)": -34.2, "CCSD(T)": -39.4, "ωB97M-V in C-PCM": -42.1}, {"member": "Si(OH)₃–NHSi(NH₂)₃", "ωB97M-V": -32.6, "PBE0-D3(BJ)": -25.2, "r²SCAN-D4": -31.7, "LC-ωPBE-D3(BJ)": -26.3, "CCSD(T)": -32.7, "ωB97M-V in C-PCM": -38.9}, {"member": "Si(OH)₃–NHSi(OH)₃", "ωB97M-V": -41.4, "PBE0-D3(BJ)": -37.3, "r²SCAN-D4": -42.6, "LC-ωPBE-D3(BJ)": -37.7, "CCSD(T)": -40.2, "ωB97M-V in C-PCM": -44.0}, {"member": "Si(OH)₃–NHSiF₃", "ωB97M-V": -44.6, "PBE0-D3(BJ)": -42.9, "r²SCAN-D4": -46.8, "LC-ωPBE-D3(BJ)": -42.2, "CCSD(T)": -44.0, "ωB97M-V in C-PCM": -47.5}, {"member": "Si(OH)₃–NHSi(CH₃)₃", "ωB97M-V": -35.2, "PBE0-D3(BJ)": -32.1, "r²SCAN-D4": -38.3, "LC-ωPBE-D3(BJ)": -29.8, "CCSD(T)": -35.7, "ωB97M-V in C-PCM": -41.3}, {"member": "Si(OH)₃–NHCH₃", "ωB97M-V": -51.2, "PBE0-D3(BJ)": -49.0, "r²SCAN-D4": -54.4, "LC-ωPBE-D3(BJ)": -47.6, "CCSD(T)": -51.2, "ωB97M-V in C-PCM": -50.9}, {"member": "Si(OH)₃–N(CH₃)₂", "ωB97M-V": -62.7, "PBE0-D3(BJ)": -60.9, "r²SCAN-D4": -66.4, "LC-ωPBE-D3(BJ)": -58.7, "CCSD(T)": -62.4, "ωB97M-V in C-PCM": -57.0}, {"member": "Si(OH)₃–N(CH₃)SiH₃", "ωB97M-V": -44.4, "PBE0-D3(BJ)": -43.2, "r²SCAN-D4": -48.2, "LC-ωPBE-D3(BJ)": -40.9, "CCSD(T)": -43.3, "ωB97M-V in C-PCM": -47.3}, {"member": "Si(OH)₃–NHBH₂", "ωB97M-V": -57.4, "PBE0-D3(BJ)": -55.7, "r²SCAN-D4": -60.5, "LC-ωPBE-D3(BJ)": -55.7, "CCSD(T)": -55.9, "ωB97M-V in C-PCM": -61.4}], "agreement": {"margin": 4.0, "all methods": {"on_each_member's_sign": {"agree": 11, "disagree": 0}, "on_each_pair's_order": {"agree": 34, "disagree": 1, "too_close_to_tell": 20}}, "PBE0-D3(BJ) against ωB97M-V": {"on_each_member's_sign": {"agree": 11, "disagree": 0}, "on_each_pair's_order": {"agree": 44, "disagree": 0, "too_close_to_tell": 11}, "mean_difference": 2.73, "mean_absolute_difference_as_percent_of_the_mean_size": 6.1, "mean_absolute_difference_in_changes_between_members_as_percent_of_their_mean_size": 15.7}, "r²SCAN-D4 against ωB97M-V": {"on_each_member's_sign": {"agree": 11, "disagree": 0}, "on_each_pair's_order": {"agree": 43, "disagree": 0, "too_close_to_tell": 12}, "mean_difference": -2.61, "mean_absolute_difference_as_percent_of_the_mean_size": 6.2, "mean_absolute_difference_in_changes_between_members_as_percent_of_their_mean_size": 12.9}, "LC-ωPBE-D3(BJ) against ωB97M-V": {"on_each_member's_sign": {"agree": 11, "disagree": 0}, "on_each_pair's_order": {"agree": 43, "disagree": 0, "too_close_to_tell": 12}, "mean_difference": 3.93, "mean_absolute_difference_as_percent_of_the_mean_size": 8.8, "mean_absolute_difference_in_changes_between_members_as_percent_of_their_mean_size": 14.6}, "CCSD(T) against ωB97M-V": {"on_each_member's_sign": {"agree": 11, "disagree": 0}, "on_each_pair's_order": {"agree": 41, "disagree": 0, "too_close_to_tell": 14}, "mean_difference": 0.455, "mean_absolute_difference_as_percent_of_the_mean_size": 1.5, "mean_absolute_difference_in_changes_between_members_as_percent_of_their_mean_size": 7.8}, "ωB97M-V in C-PCM against ωB97M-V": {"on_each_member's_sign": {"agree": 11, "disagree": 0}, "on_each_pair's_order": {"agree": 36, "disagree": 1, "too_close_to_tell": 18}, "mean_difference": -2.81, "mean_absolute_difference_as_percent_of_the_mean_size": 8.7, "mean_absolute_difference_in_changes_between_members_as_percent_of_their_mean_size": 33.8}}}]}